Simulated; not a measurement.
{"material": "amorphous SiO₂/largely crystalline HfO₂ with an oxide layer of 50% Ho and 50% W", "family": "dipole layers between amorphous silica and largely crystalline hafnia", "design": {"dopant": "W", "codopant": "Ho", "share": 50}, "added_cations_1e14_per_cm2": {"Ho": 3.63, "W": 3.63}, "method": "Learned potentials made this structure. NEP89 quenched the two films, and PET-MAD relaxed them, and then, with every mass set to 25 u, melted the middle of the stack at 5000 K, held it at 3200 K for 4.5 ps, cooled it to 1400 K in 9 ps and then to 100 K, and relaxed it. r²SCAN in our DFT code at 500 eV (PAW, Γ point, dipole correction) then relaxed it for up to 12 steps, towards 0.12 eV/Å. Atoms tagged 0 stayed where the potentials put them, and those tagged 2 moved as one body. The undoped stacks' and crystalline oxides' values were calculated beforehand in our DFT code, with the same PAW files. A threshold shift is the vacuum step of a blank, which is the same stack with a layer of HfO₂, less this stack's. The learned potential is poor for open 4f shells, so it melted Y in place of Ho, and only the DFT relaxation tells the two apart. There Ho is trivalent, with its 4f electrons held in the core, so their levels are left out of the gap.", "check_against_measurements": "This method missed its check: for six elements, differences between mean shifts were 0.32 V off, where 0.25 was allowed and predicting no change gives 0.44. That supports a large change's direction, and not its size. The other quantities are unchecked. No measured shift was compared for Ho. No measured shift was compared for W.", "limits": "There is no silicon channel, gate metal or fixed charge, and the layer was put at the interface by hand. The potentials have no explicit long-range electrostatics. PET-MAD's energies favour large dipoles more than r²SCAN's do, so it probably exaggerates differences between layers. The slab's free faces can set its gap. The melt's height is fixed by an assumed volume for each oxide, which the added thickness mostly repeats.", "note": "This is one small glass. Its step scatters from glass to glass by 0.6 to 1.2 V, depending on the layer, so only the mean of many is a prediction. A state's shares are as our DFT code divides it among the atoms, and another division would give other shares.", "caution": "Some of these results are doubtful; see the notes after them.", "zero_of_the_shifts": "The blank only adds HfO₂ to HfO₂, which should shift nothing, yet its vacuum step lies 0.26 ± 0.05 V from that of the stack with no layer, for an unknown cause. So the zero of these shifts is unsure by about that much, and those from the blank were mostly more negative than the measured ones. This layer's mean shift is negative from the blank and positive from the stack with no layer, so the calculation doesn't show which way it moves a threshold.", "threshold_shift_of_all_cells_V": {"mean": -0.226, "standard_error": 0.082, "cells": 126, "mean_from_the_stack_with_no_layer": 0.037}, "r2SCAN": {"vacuum_step_hafnia_less_silica_eV": -0.618, "slab_gap_eV": 3.414, "highest_filled_state_shares": {"O": 0.94, "Si": 0.0, "Hf": 0.05, "W": 0.0, "Ho": 0.01}, "lowest_empty_state_shares": {"O": 0.42, "Si": 0.0, "Hf": 0.03, "W": 0.53, "Ho": 0.01}, "threshold_shift_V": -0.902, "largest_force_left_eV_per_angstrom": 0.077, "dopants": {"Ho": {"effective_coordination_number": 5.02, "oxygen_bond_angstrom": 2.23, "share_of_its_oxygens_on_Si": 0.5, "share_of_its_oxygens_on_Hf": 0.2}, "W": {"effective_coordination_number": 4.19, "oxygen_bond_angstrom": 1.806, "share_of_its_oxygens_on_Si": 0.12, "share_of_its_oxygens_on_Hf": 0.35}}, "Si_O_Si_bridges": 42, "oxygens_on_one_Si": 13, "O_O_bonds": 0}, "structure_from_the_learned_potentials": {"cell_angstrom": [10.5, 10.5, 30.0], "elements": "O Si O Si O O O Si O O Si Si O O Si Si O Si O Si O O O O O O Si O O Si Si O Si O O O O O O O O O Si O Si Si Si Si O O O O O O O O Si Si O O O O Si Si O O Si O O O O Si O O Hf O Hf O O O O O O O Hf Hf O Hf O O O O O O O O O O O Hf O Hf O O O Hf Hf O Hf O Hf O O O O Hf O O O O O Hf Hf Hf O Hf O Hf O O O O O Hf Hf O Hf Hf Hf O Hf O Hf O W O O O W O O O Ho O O O Ho O W W Ho O O O O O Ho O O O", "tags": "10011010111001110001011000111001110010000001100101111000100010110011111012112111111111122212211122222221211122212221212122211111222121122221112211111111111111111111111111", "positions_angstrom": [[8.778, 4.653, 12.387], [8.084, 5.656, 6.606], [2.458, 1.23, 7.802], [1.536, 2.121, 11.05], [4.272, 5.996, 9.898], [4.621, 7.228, 5.511], [2.21, 3.029, 9.896], [8.967, 0.831, 7.19], [3.827, 9.383, 11.715], [6.047, 8.262, 10.714], [4.161, 2.659, 12.544], [7.81, 8.662, 6.807], [7.625, 8.585, 8.44], [8.483, 6.618, 10.625], [4.794, 5.588, 11.386], [6.659, 9.31, 9.639], [8.011, 5.58, 8.234], [2.859, 3.557, 5.773], [8.404, 7.239, 6.279], [7.871, 5.974, 11.969], [5.014, 1.647, 7.248], [1.094, 5.955, 16.985], [8.924, 5.002, 17.301], [6.356, 9.006, 6.175], [0.539, 3.223, 7.97], [4.599, 8.04, 7.974], [6.705, 1.616, 11.049], [9.402, 4.237, 9.933], [6.403, 5.386, 11.567], [5.016, 5.669, 5.925], [3.93, 6.607, 8.4], [7.142, 0.022, 10.785], [1.246, 7.357, 9.293], [5.567, 1.88, 12.193], [9.648, 1.973, 6.241], [4.716, 5.544, 7.503], [1.198, 0.642, 10.443], [10.43, 6.488, 8.958], [6.643, 5.344, 5.841], [5.637, 10.237, 8.764], [2.336, 6.854, 8.158], [2.965, 3.714, 7.384], [6.07, 1.26, 8.395], [8.092, 2.377, 11.294], [5.004, 8.375, 12.03], [10.417, 3.417, 6.452], [4.815, 8.59, 6.445], [10.151, 6.109, 17.688], [9.85, 0.458, 8.484], [9.883, 9.559, 11.065], [8.856, 1.145, 13.554], [0.834, 9.196, 16.964], [1.687, 7.255, 10.825], [3.967, 4.629, 5.178], [7.546, 1.38, 7.748], [0.984, 8.976, 9.05], [9.876, 8.807, 16.373], [3.644, 0.997, 6.66], [3.87, 9.921, 6.23], [9.304, 4.615, 6.221], [2.795, 1.89, 12.032], [1.226, 3.705, 5.469], [9.095, 5.744, 9.411], [9.256, 3.49, 11.348], [8.76, 9.914, 6.402], [3.258, 1.998, 5.413], [0.029, 10.14, 9.709], [4.28, 10.283, 14.798], [6.0, 2.189, 9.701], [0.206, 2.799, 11.697], [1.551, 4.936, 21.122], [2.073, 2.758, 8.336], [4.076, 4.342, 16.416], [3.28, 8.978, 23.0], [1.533, 3.623, 19.593], [8.681, 7.581, 21.17], [1.528, 7.864, 23.286], [10.239, 2.546, 19.174], [2.553, 0.835, 16.469], [2.929, 4.879, 18.97], [9.54, 7.186, 16.411], [6.806, 10.097, 19.049], [5.047, 2.315, 21.037], [2.564, 1.868, 18.99], [3.514, 1.106, 20.691], [3.323, 6.161, 20.597], [5.469, 9.372, 17.144], [10.279, 10.451, 24.389], [8.527, 4.048, 24.815], [5.026, 4.048, 24.822], [8.449, 2.408, 21.163], [8.53, 1.242, 24.764], [1.53, 9.302, 24.813], [3.78, 7.328, 18.903], [8.745, 9.454, 17.444], [0.271, 10.289, 19.497], [10.278, 8.978, 22.999], [8.527, 9.3, 24.815], [5.028, 6.491, 24.765], [3.28, 5.198, 24.391], [10.275, 1.201, 22.804], [3.28, 10.447, 24.392], [1.525, 6.492, 24.758], [8.517, 10.344, 20.833], [1.524, 1.244, 24.761], [10.089, 1.205, 20.72], [10.457, 6.342, 20.728], [1.52, 2.145, 21.194], [6.778, 10.449, 24.391], [3.281, 3.728, 23.0], [8.526, 2.613, 23.289], [5.137, 10.341, 20.845], [6.774, 3.729, 23.001], [3.28, 1.201, 22.809], [5.029, 9.299, 24.818], [8.506, 8.8, 19.478], [6.773, 6.452, 22.809], [4.98, 7.685, 21.159], [6.776, 8.98, 22.999], [3.229, 9.92, 19.334], [10.278, 6.45, 22.805], [8.527, 7.864, 23.289], [6.777, 5.197, 24.393], [1.754, 0.013, 18.198], [8.847, 1.518, 16.399], [6.652, 6.201, 20.757], [6.829, 7.599, 19.276], [5.065, 8.839, 19.428], [1.531, 4.05, 24.815], [3.279, 6.451, 22.807], [5.032, 1.242, 24.767], [7.472, 1.95, 18.787], [8.529, 6.489, 24.759], [7.175, 0.384, 17.151], [8.55, 3.725, 18.909], [10.279, 3.726, 23.0], [5.028, 7.861, 23.29], [1.53, 2.612, 23.287], [10.279, 5.198, 24.388], [9.378, 3.754, 14.76], [6.826, 1.109, 20.597], [8.217, 5.022, 20.343], [5.027, 2.611, 23.291], [6.777, 1.203, 22.807], [5.537, 8.65, 15.419], [4.165, 4.186, 11.992], [0.034, 5.013, 19.08], [0.939, 1.879, 14.797], [9.663, 2.027, 14.868], [5.898, 8.768, 13.36], [6.483, 4.271, 18.025], [9.641, 9.218, 14.839], [1.735, 9.158, 11.804], [5.753, 1.853, 16.622], [3.84, 2.395, 14.142], [8.055, 6.979, 13.216], [8.302, 5.76, 15.165], [4.017, 7.714, 15.589], [2.869, 0.828, 14.721], [5.694, 3.651, 16.571], [8.172, 9.451, 13.346], [6.637, 4.274, 15.205], [1.524, 7.504, 21.082], [5.046, 5.149, 20.726], [6.997, 10.056, 15.26], [4.432, 6.865, 12.321], [3.125, 6.206, 17.158], [9.901, 7.306, 18.895], [1.86, 10.208, 13.771], [6.658, 7.292, 15.62]]}, "structure_after_r2SCAN": {"cell_angstrom": [10.5, 10.5, 30.0], "elements": "O Si O Si O O O Si O O Si Si O O Si Si O Si O Si O O O O O O Si O O Si Si O Si O O O O O O O O O Si O Si Si Si Si O O O O O O O O Si Si O O O O Si Si O O Si O O O O Si O O Hf O Hf O O O O O O O Hf Hf O Hf O O O O O O O O O O O Hf O Hf O O O Hf Hf O Hf O Hf O O O O Hf O O O O O Hf Hf Hf O Hf O Hf O O O O O Hf Hf O Hf Hf Hf O Hf O Hf O W O O O W O O O Ho O O O Ho O W W Ho O O O O O Ho O O O", "tags": "10011010111001110001011000111001110010000001100101111000100010110011111012112111111111122212211122222221211122212221212122211111222121122221112211111111111111111111111111", "positions_angstrom": [[8.792, 4.638, 12.356], [8.084, 5.656, 6.606], [2.458, 1.23, 7.802], [1.581, 2.113, 11.054], [4.277, 5.983, 9.885], [4.621, 7.228, 5.511], [2.233, 3.022, 9.891], [8.967, 0.831, 7.19], [3.915, 9.382, 11.647], [6.068, 8.216, 10.634], [4.242, 2.643, 12.507], [7.81, 8.662, 6.807], [7.625, 8.585, 8.44], [8.497, 6.614, 10.588], [4.814, 5.583, 11.368], [6.668, 9.306, 9.617], [8.011, 5.58, 8.234], [2.859, 3.557, 5.773], [8.404, 7.239, 6.279], [7.902, 5.971, 11.932], [5.014, 1.647, 7.248], [1.439, 5.731, 16.704], [9.265, 4.829, 17.041], [6.356, 9.006, 6.175], [0.539, 3.223, 7.97], [4.599, 8.04, 7.974], [6.766, 1.599, 11.014], [9.428, 4.224, 9.913], [6.426, 5.405, 11.556], [5.016, 5.669, 5.925], [3.93, 6.607, 8.4], [7.182, 0.005, 10.736], [1.247, 7.355, 9.293], [5.64, 1.864, 12.152], [9.648, 1.973, 6.241], [4.716, 5.544, 7.503], [1.21, 0.636, 10.457], [10.43, 6.488, 8.958], [6.643, 5.344, 5.841], [5.637, 10.237, 8.764], [2.336, 6.854, 8.158], [2.965, 3.714, 7.384], [6.07, 1.26, 8.395], [8.162, 2.341, 11.253], [5.071, 8.346, 11.97], [10.417, 3.417, 6.452], [4.815, 8.59, 6.445], [10.51, 5.902, 17.421], [9.85, 0.458, 8.484], [9.881, 9.547, 11.058], [9.15, 1.031, 13.393], [1.188, 9.011, 16.685], [1.71, 7.255, 10.815], [3.967, 4.629, 5.178], [7.546, 1.38, 7.748], [0.984, 8.976, 9.05], [10.225, 8.626, 16.099], [3.644, 0.997, 6.66], [3.87, 9.921, 6.23], [9.304, 4.615, 6.221], [2.86, 1.868, 12.011], [1.226, 3.705, 5.469], [9.108, 5.728, 9.397], [9.298, 3.477, 11.33], [8.76, 9.914, 6.402], [3.258, 1.998, 5.413], [0.036, 10.14, 9.714], [4.582, 10.21, 14.667], [6.036, 2.199, 9.689], [0.262, 2.82, 11.689], [1.914, 4.676, 20.86], [2.073, 2.758, 8.336], [4.456, 4.187, 16.221], [3.656, 8.718, 22.735], [1.893, 3.387, 19.322], [9.054, 7.339, 20.9], [1.904, 7.604, 23.021], [10.61, 2.291, 18.895], [2.828, 0.726, 16.335], [3.263, 4.675, 18.691], [9.903, 7.003, 16.15], [7.198, 9.866, 18.817], [5.415, 2.07, 20.782], [2.926, 1.618, 18.76], [3.883, 0.865, 20.444], [3.701, 5.922, 20.319], [5.77, 9.244, 16.964], [10.654, 10.19, 24.123], [8.903, 3.788, 24.55], [5.402, 3.788, 24.557], [8.831, 2.171, 20.898], [8.906, 0.982, 24.498], [1.906, 9.042, 24.547], [4.149, 7.102, 18.627], [9.108, 9.27, 17.179], [0.587, 10.009, 19.261], [10.653, 8.718, 22.734], [8.903, 9.04, 24.549], [5.403, 6.231, 24.5], [3.655, 4.938, 24.126], [10.651, 0.941, 22.539], [3.656, 10.187, 24.126], [1.901, 6.232, 24.492], [8.881, 10.109, 20.605], [1.9, 0.984, 24.496], [10.453, 0.967, 20.466], [10.832, 6.096, 20.464], [1.881, 1.899, 20.934], [7.154, 10.188, 24.126], [3.656, 3.468, 22.735], [8.902, 2.352, 23.024], [5.509, 10.102, 20.579], [7.15, 3.469, 22.736], [3.656, 0.941, 22.544], [5.404, 9.039, 24.553], [8.89, 8.585, 19.23], [7.148, 6.192, 22.544], [5.353, 7.438, 20.89], [7.151, 8.72, 22.734], [3.568, 9.661, 19.119], [10.654, 6.19, 22.539], [8.902, 7.603, 23.023], [7.152, 4.937, 24.128], [2.088, -0.239, 18.004], [9.176, 1.409, 16.218], [7.029, 5.971, 20.485], [7.207, 7.374, 19.007], [5.435, 8.607, 19.173], [1.907, 3.79, 24.549], [3.655, 6.191, 22.542], [5.407, 0.982, 24.502], [7.823, 1.73, 18.549], [8.905, 6.229, 24.493], [7.523, 0.204, 16.951], [8.927, 3.502, 18.641], [10.655, 3.466, 22.734], [5.404, 7.601, 23.024], [1.906, 2.352, 23.022], [10.655, 4.938, 24.122], [9.702, 3.664, 14.545], [7.193, 0.87, 20.352], [8.591, 4.782, 20.082], [5.403, 2.351, 23.026], [7.152, 0.943, 22.542], [5.832, 8.494, 15.255], [4.209, 4.168, 11.957], [0.386, 4.77, 18.8], [1.235, 1.762, 14.621], [9.965, 1.934, 14.684], [6.076, 8.669, 13.223], [6.89, 4.068, 17.777], [9.955, 9.044, 14.57], [1.829, 9.153, 11.761], [6.123, 1.674, 16.366], [4.011, 2.348, 14.093], [8.209, 6.97, 13.143], [8.596, 5.626, 14.969], [4.296, 7.591, 15.393], [3.134, 0.693, 14.602], [6.064, 3.471, 16.335], [8.433, 9.354, 13.158], [6.982, 4.111, 14.958], [1.892, 7.257, 20.806], [5.423, 4.917, 20.434], [7.316, 9.879, 15.058], [4.441, 6.863, 12.286], [3.455, 6.008, 16.902], [10.273, 7.077, 18.633], [2.11, 10.022, 13.727], [6.93, 7.125, 15.504]]}, "notes_on_the_results": {"known_limit": "Where our DFT code holds a lanthanide's 4f shell in the core, it uses pslibrary's PAW files with an added f projector. That projector was set by agreement with VASP, so a repeat in VASP isn't wholly independent. "}, "run_times": ["melt and quench of 2 cells with the learned potential PET-MAD, 64 runs (170 atoms): 2,266 to 6,085 s each on 4 vCPUs (AMD EPYC, Intel Xeon).", "r²SCAN relaxation in our DFT code, 127 runs (170 atoms): 151 to 2,371 s each on 16 vCPUs (AMD EPYC, Intel Xeon).", "HSE06 single point in our DFT code, 4 runs (170 atoms): 523 to 592 s each on 16 vCPUs (AMD EPYC)."]}